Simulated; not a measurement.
{"subject": "A step of wet etching: the Si–N bond of Si(NH₂)₃–NH₂, attacked in water by water, helped by H₂PO₄⁻, with 3 further water molecules", "context": "The cluster is a free molecule that stands for one site of silicon nitride, with no lattice to hold it. The etchant is met in phosphate buffers. Clusters and etchants are crossed systematically, so this needn't be a workable etch, and one step's rate isn't a film's etch rate.", "cluster_smiles": "N[Si:1](N)(N)[NH2:2]", "etchant_smiles": "[OH2:3].[O-]P(O)(O)=O", "numbered_atoms": "1 is the centre, 2 leaves it, and 3 or an atom like it attacks. Protons on N, O, S and halogens are free to move, so the names are of the starting forms.", "total_charge": -1, "method": {"search": "A learned potential (OrbMol-v2), with a correction for the solvent that we fitted to DFT, searched at random for the complexes, intermediates and saddles, with protons passing directly or by way of the other molecules. It kept only paths on which the named etchant breaks the named bond, though a water may bind the centre too, and which leave the cluster's other bonds whole. So an attack by another of the molecules, on another bond or on a capping group may be faster. Most of that search ran on a quicker network that we taught to copy the potential, which then refined the lowest. All structures are closed shells, so no path by way of radicals, or of the solid's own electrons and holes, was searched.", "structures_and_vibrations": "B3LYP-D4 in PySCF, in a C-PCM continuum of water with SMD's radii (but at least 2 Å for metals), then converged the lowest candidates, followed each saddle downhill to both its ends by relaxations in short steps, and gave the vibrations, by differences of its forces. Its basis is def2-SVP on H to F, and def2-TZVP on heavier atoms without the main groups' f functions, with diffuse functions on N, chalcogens and halogens. Every structure, vibration and energy here is from DFT or beyond. ", "energies": "Final energies are single points by PySCF, in the def2-TZVPD basis with density fitting, in SMD's continuum of water at 25 °C, with SMD18's radii for Br and I and at least 2 Å for each metal. Elements past Kr have def2's scalar-relativistic core potentials, and there is no other relativity, no spin–orbit coupling and no counterpoise correction. The second continuum is C-PCM, with 1.2 times the van der Waals radii (1.32 Å for H, and at least 2.4 Å for metals) and no surface tensions. The values in a vacuum are on the same structures. There most ions with two or more negative charges don't bind their last electrons, which only the basis holds in. CCSD(T) is a composite estimate of its basis limit in a vacuum, with ωB97M-V's solvation energy added: Hartree–Fock in quadruple zeta, MP2's correlation extrapolated from triple and quadruple zeta (both by PySCF), and Psi4's DLPNO-CCSD(T) less its local MP2 in triple zeta, with its normal cut-offs, but for a tight one on pairs and looser ones on triples. The bases are jun-cc-pV(n+d)Z for H, B to F and Al to Cl, cc-pwCVnZ for the d block, and aug-cc-pwCVnZ less its highest diffuse shell for the heavier p block, with core potentials from Cu on. The d block's outer cores and the heavier p block's d shells are correlated, and other cores are frozen. On 14 small reactions of ours, the local approximation was 0.014 eV (0.6% of their mean size) from canonical CCSD(T) on average, and at most 0.04 eV (3%), and bound every complex a little too weakly.", "charges_and_bond_orders": "Charges, Wiberg's bond orders (both in intrinsic atomic orbitals) and frontier levels are ωB97M-V's in SMD. Atoms are numbered by their lines in that point's own structure, and angles are in degrees.", "free_energies": "A free energy adds to each method's energy the zero-point and thermal terms of a rigid rotor and harmonic oscillator, with Grimme's free-rotor entropy for soft modes, at 1 mol/L. Each state is the lowest arrangement that was found for it, with no symmetry number or entropy of conformers, so values are for one bond. Changes of conformer and of hydrogen bonds, the moves of protons away from an intermediate's centre or within the reactants' and products' complexes, and a metal's uptake of water are all taken to be fast.", "barriers_and_rates": "The barrier is the largest rise in free energy along the path, from the separate reactants, their complex, or any intermediate that is reached before that rise's top. B3LYP-D4, with estimated thermal terms, judges which minima off the path are so reached. But where such a minimum seemed deep enough to raise the barrier, and its way in lay within about 30 kJ/mol of that top, ωB97M-V at 25 °C settles it for all methods. Every method's barrier is along the path that is lowest by ωB97M-V, which needn't be its own lowest. Rates are Eyring's, with no tunnelling or recrossing. The continuum is that of pure water at 25 °C at every temperature, which is a rough stand-in for a hot or concentrated bath, and its own entropy is counted in the energy. Bringing molecules together costs a gas's entropy here, so a barrier from the separate reactants probably grows too fast with temperature, by roughly 15 kJ/mol in 100 K, and these rates give no reliable activation energy."}, "known_errors": "These calculations missed their check against measurements, in every method. On 31 measured rates of molecules in water, ωB97M-V's barriers are 13 kJ/mol (17%) off on average, which is over a hundredfold in rate. It orders 49 of 53 clearly different pairs of molecules' rates rightly, but its differences are about as far off as the measured ones are large. Against 19 etch rates of Si, Ge and their compounds, each taken as one site's barrier, it's 27 kJ/mol (30%) off, and orders only 16 of 21 clear pairs rightly, so it doesn't predict selectivities. Its 22 activation energies are 30 kJ/mol (51%) too low on average. No molecule tested an oxidation, fluoride's attack on Si, or any bond of Si or Ge but Si–O, and nothing tested HfO₂, ZrO₂, a low-k film or any III–V compound but AlN. For Si–N bonds, ωB97M-V's barriers are 38 kJ/mol (40%) too low on average against six etch rates of silicon nitride, and they wrongly make it faster than silica in dilute HF. Water's own path also runs in such a bath, so a barrier above water's doesn't mean that this etchant slows the step. In our own tests, three new searches in place of the one, with an earlier and less thorough way of following them up, moved 102 barriers by 4 kJ/mol (6%) on average, 13 of them by over 10, and by at most 26. Converging and vibrating the structures again in a triple-zeta basis on every atom moved 21 smaller cases' barriers by 1.2 kJ/mol (1.4%) on average, and by at most 4. The forces leave out the grid's response. Adding it, on a finer grid, moved 34 structures' free energies by 0.3 kJ/mol on average (0.4% of a typical barrier), and by at most 3.", "separate_reactants": {"about": "The zero of every level is the cluster alone at 1 mol/L, and the etchant together with its waters at 1 mol/L, each in the continuum.", "cluster": {"centre": "Si2", "centre's_charge": 1.73, "centre's_neighbours": [{"atoms": "Si2–N5", "group": "NH₂, which leaves", "length_ang": 1.724, "bond_order": 0.8, "charge": -1.06, "hydrogen_bonds_accepted": 0}, {"atoms": "Si2–N1", "group": "NH₂", "length_ang": 1.724, "bond_order": 0.8, "charge": -1.06, "hydrogen_bonds_accepted": 0, "angle_from_the_leaving_atom": 103}, {"atoms": "Si2–N3", "group": "NH₂", "length_ang": 1.724, "bond_order": 0.8, "charge": -1.06, "hydrogen_bonds_accepted": 0, "angle_from_the_leaving_atom": 103}, {"atoms": "Si2–N4", "group": "NH₂", "length_ang": 1.724, "bond_order": 0.8, "charge": -1.06, "hydrogen_bonds_accepted": 0, "angle_from_the_leaving_atom": 123}], "highest_filled_eV": -9.204, "lowest_empty_eV": 0.841}, "etchant_with_its_waters": {"molecules": "H₂PO₄⁻ + 4 H₂O", "highest_filled_eV": -10.223}}, "mechanism": "associative: the centre takes a new group, and the bond breaks afterwards", "lowest_path_found": [{"point": "the reactants' complex", "molecules": "SiH₉N₄⁺ + HPO₄²⁻ + 4 H₂O", "free_energy_at_25_C_kJ_per_mol": {"ωB97M-V": 12.7, "PBE0-D3(BJ)": -1.1, "r²SCAN-D4": 1.1, "LC-ωPBE-D3(BJ)": 4.4, "ωB97M-V in C-PCM": 27.7}, "energy_without_thermal_terms_by_ωB97M-V_kJ_per_mol": -48.3, "centre": "Si2", "centre's_charge": 1.78, "centre's_neighbours": [{"atoms": "Si2–N5", "group": "NH₂, which leaves", "length_ang": 1.687, "bond_order": 0.89, "charge": -1.04, "hydrogen_bonds_accepted": 0}, {"atoms": "Si2–N1", "group": "NH₃", "length_ang": 1.823, "bond_order": 0.57, "charge": -0.82, "hydrogen_bonds_accepted": 0, "angle_from_the_leaving_atom": 114}, {"atoms": "Si2–N3", "group": "NH₂", "length_ang": 1.72, "bond_order": 0.79, "charge": -1.02, "hydrogen_bonds_accepted": 1, "angle_from_the_leaving_atom": 107}, {"atoms": "Si2–N4", "group": "NH₂", "length_ang": 1.699, "bond_order": 0.86, "charge": -1.05, "hydrogen_bonds_accepted": 0, "angle_from_the_leaving_atom": 109}]}, {"point": "saddle 1", "what": "Between the two ends of its descents, Si2–O10 forms.", "unstable_mode_per_cm": "115i", "that_mode_mostly_changes": ["Si2–O10"], "free_energy_at_25_C_kJ_per_mol": {"ωB97M-V": 27.8, "PBE0-D3(BJ)": 23.5, "r²SCAN-D4": 22.2, "LC-ωPBE-D3(BJ)": 22.0, "ωB97M-V in C-PCM": 39.8}, "energy_without_thermal_terms_by_ωB97M-V_kJ_per_mol": -36.6, "centre": "Si2", "centre's_charge": 1.73, "centre's_neighbours": [{"atoms": "Si2–N5", "group": "NH₃, which leaves", "length_ang": 1.866, "bond_order": 0.52, "charge": -0.78, "hydrogen_bonds_accepted": 0}, {"atoms": "Si2–N1", "group": "NH₂", "length_ang": 1.728, "bond_order": 0.8, "charge": -1.0, "hydrogen_bonds_accepted": 1, "angle_from_the_leaving_atom": 109}, {"atoms": "Si2–N3", "group": "NH₂", "length_ang": 1.702, "bond_order": 0.87, "charge": -1.03, "hydrogen_bonds_accepted": 0, "angle_from_the_leaving_atom": 110}, {"atoms": "Si2–N4", "group": "NH₂", "length_ang": 1.746, "bond_order": 0.76, "charge": -1.06, "hydrogen_bonds_accepted": 0, "angle_from_the_leaving_atom": 100}, {"atoms": "Si2–O10", "group": "O(P)", "length_ang": 2.285, "bond_order": 0.22, "charge": -1.03, "hydrogen_bonds_accepted": 1, "angle_from_the_leaving_atom": 81}]}, {"point": "intermediate 1", "what": "an adduct", "molecules": "SiH₁₀PN₄O₄⁻ + 4 H₂O", "free_energy_at_25_C_kJ_per_mol": {"ωB97M-V": -18.1, "PBE0-D3(BJ)": -23.1, "r²SCAN-D4": -24.6, "LC-ωPBE-D3(BJ)": -25.4}, "energy_without_thermal_terms_by_ωB97M-V_kJ_per_mol": -92.1, "centre": "Si2", "centre's_charge": 1.71, "centre's_neighbours": [{"atoms": "Si2–N5", "group": "NH₃, which leaves", "length_ang": 2.06, "bond_order": 0.38, "charge": -0.77, "hydrogen_bonds_accepted": 0}, {"atoms": "Si2–N1", "group": "NH₂", "length_ang": 1.757, "bond_order": 0.73, "charge": -1.01, "hydrogen_bonds_accepted": 1, "angle_from_the_leaving_atom": 87}, {"atoms": "Si2–N3", "group": "NH₂", "length_ang": 1.745, "bond_order": 0.77, "charge": -1.02, "hydrogen_bonds_accepted": 1, "angle_from_the_leaving_atom": 87}, {"atoms": "Si2–N4", "group": "NH₂", "length_ang": 1.752, "bond_order": 0.75, "charge": -1.01, "hydrogen_bonds_accepted": 1, "angle_from_the_leaving_atom": 88}, {"atoms": "Si2–O9", "group": "O(P)", "length_ang": 1.761, "bond_order": 0.54, "charge": -1.0, "hydrogen_bonds_accepted": 0, "angle_from_the_leaving_atom": 178}]}, {"point": "saddle 2", "what": "Between the two ends of its descents, H25 moves from O10 to O13 and H26 moves from O13 to N4.", "unstable_mode_per_cm": "1069i", "that_mode_mostly_changes": ["N4–H26", "O13–H26"], "free_energy_at_25_C_kJ_per_mol": {"ωB97M-V": 1.1, "PBE0-D3(BJ)": -16.1, "r²SCAN-D4": -21.9, "LC-ωPBE-D3(BJ)": -12.1, "ωB97M-V in C-PCM": 11.2}, "energy_without_thermal_terms_by_ωB97M-V_kJ_per_mol": -59.1, "centre": "Si2", "centre's_charge": 1.73, "centre's_neighbours": [{"atoms": "Si2–N5", "group": "NH₃, which leaves", "length_ang": 2.022, "bond_order": 0.41, "charge": -0.76, "hydrogen_bonds_accepted": 0}, {"atoms": "Si2–N1", "group": "NH₂", "length_ang": 1.721, "bond_order": 0.83, "charge": -1.04, "hydrogen_bonds_accepted": 0, "angle_from_the_leaving_atom": 88}, {"atoms": "Si2–N3", "group": "NH₂", "length_ang": 1.754, "bond_order": 0.74, "charge": -1.01, "hydrogen_bonds_accepted": 1, "angle_from_the_leaving_atom": 87}, {"atoms": "Si2–N4", "group": "NH₂", "length_ang": 1.862, "bond_order": 0.57, "charge": -0.89, "hydrogen_bonds_accepted": 1, "angle_from_the_leaving_atom": 177}, {"atoms": "Si2–O7", "group": "O(P)", "length_ang": 1.692, "bond_order": 0.61, "charge": -1.0, "hydrogen_bonds_accepted": 0, "angle_from_the_leaving_atom": 86}], "other_changing_bonds": [{"atoms": "N4–H26", "length_ang": 1.32, "bond_order": 0.42}, {"atoms": "O10–H25", "length_ang": 1.083, "bond_order": 0.56}, {"atoms": "O13–H25", "length_ang": 1.394, "bond_order": 0.28}, {"atoms": "O13–H26", "length_ang": 1.2, "bond_order": 0.45}]}, {"point": "intermediate 2", "what": "an adduct", "molecules": "SiH₁₀PN₄O₄⁻ + 4 H₂O", "free_energy_at_25_C_kJ_per_mol": {"ωB97M-V": -47.3, "PBE0-D3(BJ)": -56.4, "r²SCAN-D4": -58.1, "LC-ωPBE-D3(BJ)": -58.7, "ωB97M-V in C-PCM": -28.8}, "energy_without_thermal_terms_by_ωB97M-V_kJ_per_mol": -123.0, "note": "It's the same molecule as intermediate 10, but for its conformer and any protons away from the centre, with a like group named as the one that leaves. So no saddle need be crossed between them.", "centre": "Si2", "centre's_charge": 1.74, "centre's_neighbours": [{"atoms": "Si2–N5", "group": "NH₃, which leaves", "length_ang": 1.945, "bond_order": 0.47, "charge": -0.77, "hydrogen_bonds_accepted": 0}, {"atoms": "Si2–N1", "group": "NH₂", "length_ang": 1.746, "bond_order": 0.76, "charge": -1.01, "hydrogen_bonds_accepted": 1, "angle_from_the_leaving_atom": 91}, {"atoms": "Si2–N3", "group": "NH₂", "length_ang": 1.716, "bond_order": 0.83, "charge": -1.04, "hydrogen_bonds_accepted": 0, "angle_from_the_leaving_atom": 91}, {"atoms": "Si2–N4", "group": "NH₃", "length_ang": 1.977, "bond_order": 0.44, "charge": -0.76, "hydrogen_bonds_accepted": 0, "angle_from_the_leaving_atom": 179}, {"atoms": "Si2–O7", "group": "O(P)", "length_ang": 1.661, "bond_order": 0.66, "charge": -1.01, "hydrogen_bonds_accepted": 0, "angle_from_the_leaving_atom": 91}]}, {"point": "saddle 3", "what": "Between the two ends of its descents, Si2–O13 forms.", "unstable_mode_per_cm": "116i", "that_mode_mostly_changes": ["Si2–O13"], "free_energy_at_25_C_kJ_per_mol": {"ωB97M-V": 22.3, "PBE0-D3(BJ)": 22.3, "r²SCAN-D4": 17.4, "LC-ωPBE-D3(BJ)": 16.6, "ωB97M-V in C-PCM": 37.4}, "energy_without_thermal_terms_by_ωB97M-V_kJ_per_mol": -52.1, "centre": "Si2", "centre's_charge": 1.71, "centre's_neighbours": [{"atoms": "Si2–N5", "group": "NH₃, which leaves", "length_ang": 1.972, "bond_order": 0.45, "charge": -0.76, "hydrogen_bonds_accepted": 0}, {"atoms": "Si2–N1", "group": "NH₃", "length_ang": 1.958, "bond_order": 0.44, "charge": -0.75, "hydrogen_bonds_accepted": 0, "angle_from_the_leaving_atom": 164}, {"atoms": "Si2–N3", "group": "NH₂", "length_ang": 1.755, "bond_order": 0.73, "charge": -1.06, "hydrogen_bonds_accepted": 0, "angle_from_the_leaving_atom": 99}, {"atoms": "Si2–N4", "group": "NH₂", "length_ang": 1.78, "bond_order": 0.73, "charge": -1.05, "hydrogen_bonds_accepted": 0, "angle_from_the_leaving_atom": 92}, {"atoms": "Si2–O7", "group": "O(P)", "length_ang": 1.732, "bond_order": 0.6, "charge": -1.01, "hydrogen_bonds_accepted": 0, "angle_from_the_leaving_atom": 89}, {"atoms": "Si2–O13", "group": "OH₂", "length_ang": 2.261, "bond_order": 0.23, "charge": -0.77, "hydrogen_bonds_accepted": 0, "angle_from_the_leaving_atom": 84}]}, {"point": "intermediate 3", "what": "an adduct", "molecules": "SiH₁₂PN₄O₅⁻ + 3 H₂O", "free_energy_at_25_C_kJ_per_mol": {"ωB97M-V": 14.0, "PBE0-D3(BJ)": 7.8, "r²SCAN-D4": 3.2, "LC-ωPBE-D3(BJ)": 1.8, "ωB97M-V in C-PCM": 35.2}, "energy_without_thermal_terms_by_ωB97M-V_kJ_per_mol": -61.6, "note": "It's the same molecule as intermediate 4, but for its conformer and any protons away from the centre, with a like group named as the one that leaves. So no saddle need be crossed between them.", "centre": "Si2", "centre's_charge": 1.71, "centre's_neighbours": [{"atoms": "Si2–N5", "group": "NH₃, which leaves", "length_ang": 1.981, "bond_order": 0.44, "charge": -0.76, "hydrogen_bonds_accepted": 0}, {"atoms": "Si2–N1", "group": "NH₃", "length_ang": 1.979, "bond_order": 0.43, "charge": -0.75, "hydrogen_bonds_accepted": 0, "angle_from_the_leaving_atom": 169}, {"atoms": "Si2–N3", "group": "NH₂", "length_ang": 1.82, "bond_order": 0.64, "charge": -0.99, "hydrogen_bonds_accepted": 1, "angle_from_the_leaving_atom": 92}, {"atoms": "Si2–N4", "group": "NH₂", "length_ang": 1.778, "bond_order": 0.71, "charge": -1.06, "hydrogen_bonds_accepted": 0, "angle_from_the_leaving_atom": 95}, {"atoms": "Si2–O7", "group": "O(P)", "length_ang": 1.759, "bond_order": 0.57, "charge": -1.02, "hydrogen_bonds_accepted": 0, "angle_from_the_leaving_atom": 88}, {"atoms": "Si2–O13", "group": "OH₂", "length_ang": 1.946, "bond_order": 0.39, "charge": -0.74, "hydrogen_bonds_accepted": 0, "angle_from_the_leaving_atom": 87}]}, {"point": "intermediate 4", "what": "an adduct", "molecules": "SiH₁₂PN₄O₅⁻ + 3 H₂O", "free_energy_at_25_C_kJ_per_mol": {"ωB97M-V": 14.2, "PBE0-D3(BJ)": 8.7, "r²SCAN-D4": 2.6, "LC-ωPBE-D3(BJ)": 3.1, "ωB97M-V in C-PCM": 31.5}, "energy_without_thermal_terms_by_ωB97M-V_kJ_per_mol": -66.2, "note": "It's the same molecule as intermediate 3, but for its conformer and any protons away from the centre, with a like group named as the one that leaves. So no saddle need be crossed between them.", "centre": "Si2", "centre's_charge": 1.7, "centre's_neighbours": [{"atoms": "Si2–N5", "group": "NH₂, which leaves", "length_ang": 1.791, "bond_order": 0.7, "charge": -1.06, "hydrogen_bonds_accepted": 0}, {"atoms": "Si2–N1", "group": "NH₂", "length_ang": 1.804, "bond_order": 0.67, "charge": -0.99, "hydrogen_bonds_accepted": 1, "angle_from_the_leaving_atom": 94}, {"atoms": "Si2–N3", "group": "NH₃", "length_ang": 2.011, "bond_order": 0.43, "charge": -0.75, "hydrogen_bonds_accepted": 0, "angle_from_the_leaving_atom": 87}, {"atoms": "Si2–N4", "group": "NH₃", "length_ang": 1.963, "bond_order": 0.45, "charge": -0.76, "hydrogen_bonds_accepted": 0, "angle_from_the_leaving_atom": 93}, {"atoms": "Si2–O7", "group": "O(P)", "length_ang": 1.753, "bond_order": 0.56, "charge": -1.02, "hydrogen_bonds_accepted": 0, "angle_from_the_leaving_atom": 176}, {"atoms": "Si2–O14", "group": "OH₂", "length_ang": 1.973, "bond_order": 0.38, "charge": -0.74, "hydrogen_bonds_accepted": 0, "angle_from_the_leaving_atom": 92}]}, {"point": "saddle 4", "what": "Between the two ends of its descents, H31 moves from O14 to O9.", "unstable_mode_per_cm": "774i", "that_mode_mostly_changes": ["O9–H31", "O14–H31"], "free_energy_at_25_C_kJ_per_mol": {"ωB97M-V": 6.9, "PBE0-D3(BJ)": 0.4, "r²SCAN-D4": -7.0, "LC-ωPBE-D3(BJ)": -5.3, "ωB97M-V in C-PCM": 18.6}, "energy_without_thermal_terms_by_ωB97M-V_kJ_per_mol": -63.1, "note": "By ωB97M-V, with the thermal terms, it lies under a neighbouring minimum, and so is no barrier from that side.", "centre": "Si2", "centre's_charge": 1.7, "centre's_neighbours": [{"atoms": "Si2–N5", "group": "NH₂, which leaves", "length_ang": 1.798, "bond_order": 0.69, "charge": -1.06, "hydrogen_bonds_accepted": 0}, {"atoms": "Si2–N1", "group": "NH₂", "length_ang": 1.814, "bond_order": 0.65, "charge": -0.98, "hydrogen_bonds_accepted": 1, "angle_from_the_leaving_atom": 93}, {"atoms": "Si2–N3", "group": "NH₃", "length_ang": 1.998, "bond_order": 0.44, "charge": -0.76, "hydrogen_bonds_accepted": 0, "angle_from_the_leaving_atom": 88}, {"atoms": "Si2–N4", "group": "NH₃", "length_ang": 1.992, "bond_order": 0.42, "charge": -0.76, "hydrogen_bonds_accepted": 0, "angle_from_the_leaving_atom": 92}, {"atoms": "Si2–O7", "group": "O(P)", "length_ang": 1.784, "bond_order": 0.53, "charge": -1.02, "hydrogen_bonds_accepted": 0, "angle_from_the_leaving_atom": 175}, {"atoms": "Si2–O14", "group": "OH₂", "length_ang": 1.874, "bond_order": 0.45, "charge": -0.8, "hydrogen_bonds_accepted": 0, "angle_from_the_leaving_atom": 95}], "other_changing_bonds": [{"atoms": "O9–H31", "length_ang": 1.229, "bond_order": 0.4}, {"atoms": "O14–H31", "length_ang": 1.193, "bond_order": 0.44}]}, {"point": "intermediate 5", "what": "an adduct", "molecules": "SiH₁₂PN₄O₅⁻ + 3 H₂O", "free_energy_at_25_C_kJ_per_mol": {"ωB97M-V": -4.2, "PBE0-D3(BJ)": -10.3, "r²SCAN-D4": -17.4, "LC-ωPBE-D3(BJ)": -14.7, "ωB97M-V in C-PCM": 13.2}, "energy_without_thermal_terms_by_ωB97M-V_kJ_per_mol": -82.1, "centre": "Si2", "centre's_charge": 1.71, "centre's_neighbours": [{"atoms": "Si2–N5", "group": "NH₂, which leaves", "length_ang": 1.844, "bond_order": 0.62, "charge": -0.96, "hydrogen_bonds_accepted": 1}, {"atoms": "Si2–N1", "group": "NH₃", "length_ang": 1.999, "bond_order": 0.43, "charge": -0.76, "hydrogen_bonds_accepted": 0, "angle_from_the_leaving_atom": 87}, {"atoms": "Si2–N3", "group": "NH₂", "length_ang": 1.835, "bond_order": 0.64, "charge": -0.98, "hydrogen_bonds_accepted": 1, "angle_from_the_leaving_atom": 175}, {"atoms": "Si2–N4", "group": "NH₃", "length_ang": 2.071, "bond_order": 0.37, "charge": -0.76, "hydrogen_bonds_accepted": 0, "angle_from_the_leaving_atom": 87}, {"atoms": "Si2–O7", "group": "O(P)", "length_ang": 1.779, "bond_order": 0.52, "charge": -1.0, "hydrogen_bonds_accepted": 0, "angle_from_the_leaving_atom": 90}, {"atoms": "Si2–O14", "group": "OH", "length_ang": 1.745, "bond_order": 0.6, "charge": -0.96, "hydrogen_bonds_accepted": 0, "angle_from_the_leaving_atom": 92}]}, {"point": "saddle 5", "what": "Between the two ends of its descents, H26 moves from O12 to N5 and H27 moves from O9 to O12.", "unstable_mode_per_cm": "931i", "that_mode_mostly_changes": ["N5–H26", "O12–H26"], "free_energy_at_25_C_kJ_per_mol": {"ωB97M-V": -4.7, "PBE0-D3(BJ)": -15.9, "r²SCAN-D4": -25.5, "LC-ωPBE-D3(BJ)": -19.5, "ωB97M-V in C-PCM": 14.0}, "energy_without_thermal_terms_by_ωB97M-V_kJ_per_mol": -74.8, "note": "By ωB97M-V, with the thermal terms, it lies under a neighbouring minimum, and so is no barrier from that side.", "centre": "Si2", "centre's_charge": 1.71, "centre's_neighbours": [{"atoms": "Si2–N5", "group": "NH₂, which leaves", "length_ang": 1.875, "bond_order": 0.57, "charge": -0.89, "hydrogen_bonds_accepted": 1}, {"atoms": "Si2–N1", "group": "NH₃", "length_ang": 1.991, "bond_order": 0.44, "charge": -0.77, "hydrogen_bonds_accepted": 0, "angle_from_the_leaving_atom": 87}, {"atoms": "Si2–N3", "group": "NH₂", "length_ang": 1.827, "bond_order": 0.65, "charge": -0.98, "hydrogen_bonds_accepted": 1, "angle_from_the_leaving_atom": 175}, {"atoms": "Si2–N4", "group": "NH₃", "length_ang": 2.059, "bond_order": 0.38, "charge": -0.76, "hydrogen_bonds_accepted": 0, "angle_from_the_leaving_atom": 87}, {"atoms": "Si2–O7", "group": "O(P)", "length_ang": 1.769, "bond_order": 0.53, "charge": -1.0, "hydrogen_bonds_accepted": 0, "angle_from_the_leaving_atom": 89}, {"atoms": "Si2–O14", "group": "OH", "length_ang": 1.739, "bond_order": 0.6, "charge": -0.95, "hydrogen_bonds_accepted": 0, "angle_from_the_leaving_atom": 91}], "other_changing_bonds": [{"atoms": "N5–H26", "length_ang": 1.343, "bond_order": 0.4}, {"atoms": "O9–H27", "length_ang": 1.036, "bond_order": 0.64}, {"atoms": "O12–H26", "length_ang": 1.182, "bond_order": 0.47}, {"atoms": "O12–H27", "length_ang": 1.521, "bond_order": 0.21}]}, {"point": "intermediate 6", "what": "an adduct", "molecules": "SiH₁₂PN₄O₅⁻ + 3 H₂O", "free_energy_at_25_C_kJ_per_mol": {"ωB97M-V": -52.8, "PBE0-D3(BJ)": -58.7, "r²SCAN-D4": -62.0, "LC-ωPBE-D3(BJ)": -68.6, "ωB97M-V in C-PCM": -23.3}, "energy_without_thermal_terms_by_ωB97M-V_kJ_per_mol": -132.9, "centre": "Si2", "centre's_charge": 1.73, "centre's_neighbours": [{"atoms": "Si2–N5", "group": "NH₃, which leaves", "length_ang": 1.964, "bond_order": 0.45, "charge": -0.76, "hydrogen_bonds_accepted": 0}, {"atoms": "Si2–N1", "group": "NH₃", "length_ang": 1.974, "bond_order": 0.44, "charge": -0.76, "hydrogen_bonds_accepted": 0, "angle_from_the_leaving_atom": 172}, {"atoms": "Si2–N3", "group": "NH₂", "length_ang": 1.822, "bond_order": 0.64, "charge": -0.99, "hydrogen_bonds_accepted": 1, "angle_from_the_leaving_atom": 93}, {"atoms": "Si2–N4", "group": "NH₃", "length_ang": 1.981, "bond_order": 0.45, "charge": -0.76, "hydrogen_bonds_accepted": 0, "angle_from_the_leaving_atom": 86}, {"atoms": "Si2–O7", "group": "O(P)", "length_ang": 1.758, "bond_order": 0.57, "charge": -1.02, "hydrogen_bonds_accepted": 0, "angle_from_the_leaving_atom": 87}, {"atoms": "Si2–O13", "group": "OH", "length_ang": 1.731, "bond_order": 0.61, "charge": -0.96, "hydrogen_bonds_accepted": 0, "angle_from_the_leaving_atom": 93}]}, {"point": "saddle 6", "what": "Between the two ends of its descents, Si2–O7 breaks and H27 moves from N4 to O11.", "unstable_mode_per_cm": "101i", "that_mode_mostly_changes": ["Si2–O7"], "free_energy_at_25_C_kJ_per_mol": {"ωB97M-V": 5.2, "PBE0-D3(BJ)": 2.6, "r²SCAN-D4": -2.0, "LC-ωPBE-D3(BJ)": -4.4, "ωB97M-V in C-PCM": 24.8}, "energy_without_thermal_terms_by_ωB97M-V_kJ_per_mol": -65.6, "centre": "Si2", "centre's_charge": 1.73, "centre's_neighbours": [{"atoms": "Si2–N5", "group": "NH₃, which leaves", "length_ang": 1.973, "bond_order": 0.43, "charge": -0.75, "hydrogen_bonds_accepted": 0}, {"atoms": "Si2–N1", "group": "NH₃", "length_ang": 1.952, "bond_order": 0.46, "charge": -0.76, "hydrogen_bonds_accepted": 0, "angle_from_the_leaving_atom": 160}, {"atoms": "Si2–N3", "group": "NH₂", "length_ang": 1.741, "bond_order": 0.76, "charge": -1.06, "hydrogen_bonds_accepted": 0, "angle_from_the_leaving_atom": 101}, {"atoms": "Si2–N4", "group": "NH₂", "length_ang": 1.802, "bond_order": 0.68, "charge": -0.98, "hydrogen_bonds_accepted": 1, "angle_from_the_leaving_atom": 87}, {"atoms": "Si2–O7", "group": "O(P)", "length_ang": 2.431, "bond_order": 0.18, "charge": -1.05, "hydrogen_bonds_accepted": 1, "angle_from_the_leaving_atom": 79}, {"atoms": "Si2–O13", "group": "OH", "length_ang": 1.711, "bond_order": 0.65, "charge": -0.94, "hydrogen_bonds_accepted": 0, "angle_from_the_leaving_atom": 89}], "other_changing_bonds": [{"atoms": "O11–H27", "length_ang": 1.025, "bond_order": 0.67}]}, {"point": "intermediate 7", "what": "an adduct", "molecules": "SiH₁₁N₄O⁺ + HPO₄²⁻ + 3 H₂O", "free_energy_at_25_C_kJ_per_mol": {"ωB97M-V": -51.0, "PBE0-D3(BJ)": -58.0, "r²SCAN-D4": -62.0, "LC-ωPBE-D3(BJ)": -61.9, "ωB97M-V in C-PCM": -32.8}, "energy_without_thermal_terms_by_ωB97M-V_kJ_per_mol": -119.4, "centre": "Si2", "centre's_charge": 1.74, "centre's_neighbours": [{"atoms": "Si2–N5", "group": "NH₃, which leaves", "length_ang": 1.996, "bond_order": 0.42, "charge": -0.76, "hydrogen_bonds_accepted": 0}, {"atoms": "Si2–N1", "group": "NH₃", "length_ang": 1.964, "bond_order": 0.45, "charge": -0.77, "hydrogen_bonds_accepted": 0, "angle_from_the_leaving_atom": 179}, {"atoms": "Si2–N3", "group": "NH₂", "length_ang": 1.715, "bond_order": 0.84, "charge": -1.04, "hydrogen_bonds_accepted": 0, "angle_from_the_leaving_atom": 89}, {"atoms": "Si2–N4", "group": "NH₂", "length_ang": 1.751, "bond_order": 0.74, "charge": -1.01, "hydrogen_bonds_accepted": 1, "angle_from_the_leaving_atom": 90}, {"atoms": "Si2–O13", "group": "OH", "length_ang": 1.66, "bond_order": 0.72, "charge": -0.97, "hydrogen_bonds_accepted": 0, "angle_from_the_leaving_atom": 88}]}, {"point": "saddle 7", "what": "Between the two ends of its descents, Si2–N5 breaks.", "unstable_mode_per_cm": "86i", "that_mode_mostly_changes": ["Si2–N5"], "free_energy_at_25_C_kJ_per_mol": {"ωB97M-V": -17.5, "PBE0-D3(BJ)": -24.1, "r²SCAN-D4": -29.0, "LC-ωPBE-D3(BJ)": -21.4, "ωB97M-V in C-PCM": -6.5}, "energy_without_thermal_terms_by_ωB97M-V_kJ_per_mol": -74.8, "centre": "Si2", "centre's_charge": 1.81, "centre's_neighbours": [{"atoms": "Si2–N5", "group": "NH₃, which leaves", "length_ang": 3.086, "bond_order": 0.06, "charge": -0.87, "hydrogen_bonds_accepted": 0}, {"atoms": "Si2–N1", "group": "NH₃", "length_ang": 1.841, "bond_order": 0.56, "charge": -0.8, "hydrogen_bonds_accepted": 0, "angle_from_the_leaving_atom": 172}, {"atoms": "Si2–N3", "group": "NH₂", "length_ang": 1.696, "bond_order": 0.86, "charge": -1.04, "hydrogen_bonds_accepted": 0, "angle_from_the_leaving_atom": 84}, {"atoms": "Si2–N4", "group": "NH₂", "length_ang": 1.73, "bond_order": 0.76, "charge": -1.02, "hydrogen_bonds_accepted": 1, "angle_from_the_leaving_atom": 75}, {"atoms": "Si2–O13", "group": "OH", "length_ang": 1.616, "bond_order": 0.83, "charge": -0.94, "hydrogen_bonds_accepted": 0, "angle_from_the_leaving_atom": 73}]}, {"point": "the products' complex", "molecules": "SiH₁₀N₃O₂⁺ + HPO₄²⁻ + NH₃ + 2 H₂O", "free_energy_at_25_C_kJ_per_mol": {"ωB97M-V": -78.1, "PBE0-D3(BJ)": -82.8, "r²SCAN-D4": -92.5, "LC-ωPBE-D3(BJ)": -85.3, "ωB97M-V in C-PCM": -55.1}, "energy_without_thermal_terms_by_ωB97M-V_kJ_per_mol": -149.8, "centre": "Si2", "centre's_charge": 1.8, "centre's_neighbours": [{"atoms": "Si2–N5", "group": "NH₃, which leaves", "length_ang": 4.706, "bond_order": 0, "charge": -0.82, "hydrogen_bonds_accepted": 1}, {"atoms": "Si2–N1", "group": "NH₃", "length_ang": 2.009, "bond_order": 0.4, "charge": -0.76, "hydrogen_bonds_accepted": 0}, {"atoms": "Si2–N3", "group": "NH₂", "length_ang": 1.706, "bond_order": 0.86, "charge": -1.03, "hydrogen_bonds_accepted": 0}, {"atoms": "Si2–N4", "group": "NH₃", "length_ang": 1.965, "bond_order": 0.44, "charge": -0.77, "hydrogen_bonds_accepted": 0}, {"atoms": "Si2–O12", "group": "OH", "length_ang": 1.658, "bond_order": 0.71, "charge": -0.95, "hydrogen_bonds_accepted": 1}, {"atoms": "Si2–O14", "group": "OH", "length_ang": 1.663, "bond_order": 0.71, "charge": -0.95, "hydrogen_bonds_accepted": 0}]}], "another_path": {"mechanism": "associative: the centre takes a new group, and the bond breaks afterwards", "points": ["the reactants' complex", {"point": "saddle 8", "what": "Between the two ends of its descents, Si2–O14 forms and H31 moves from O14 to O7.", "unstable_mode_per_cm": "733i", "that_mode_mostly_changes": ["O7–H31", "O14–H31"], "free_energy_at_25_C_kJ_per_mol": {"ωB97M-V": 33.3, "PBE0-D3(BJ)": 21.1, "r²SCAN-D4": 17.1, "LC-ωPBE-D3(BJ)": 22.0, "ωB97M-V in C-PCM": 45.0}, "energy_without_thermal_terms_by_ωB97M-V_kJ_per_mol": -29.1, "centre": "Si2", "centre's_charge": 1.72, "centre's_neighbours": [{"atoms": "Si2–N5", "group": "NH₂, which leaves", "length_ang": 1.712, "bond_order": 0.85, "charge": -1.04, "hydrogen_bonds_accepted": 0}, {"atoms": "Si2–N1", "group": "NH₂", "length_ang": 1.765, "bond_order": 0.74, "charge": -0.98, "hydrogen_bonds_accepted": 1, "angle_from_the_leaving_atom": 125}, {"atoms": "Si2–N3", "group": "NH₃", "length_ang": 1.893, "bond_order": 0.51, "charge": -0.78, "hydrogen_bonds_accepted": 0, "angle_from_the_leaving_atom": 112}, {"atoms": "Si2–N4", "group": "NH₂", "length_ang": 1.798, "bond_order": 0.68, "charge": -1.02, "hydrogen_bonds_accepted": 1, "angle_from_the_leaving_atom": 101}, {"atoms": "Si2–O14", "group": "OH₂", "length_ang": 1.923, "bond_order": 0.41, "charge": -0.79, "hydrogen_bonds_accepted": 0, "angle_from_the_leaving_atom": 89}], "other_changing_bonds": [{"atoms": "O7–H31", "length_ang": 1.222, "bond_order": 0.41}, {"atoms": "O14–H31", "length_ang": 1.2, "bond_order": 0.43}]}, {"point": "intermediate 8", "what": "an adduct", "molecules": "SiH₁₀N₄O + H₂PO₄⁻ + 3 H₂O", "free_energy_at_25_C_kJ_per_mol": {"ωB97M-V": 0.5}, "energy_without_thermal_terms_by_ωB97M-V_kJ_per_mol": -69.1, "note": "It's the same molecule as intermediate 9, but for its conformer and any protons away from the centre, with a like group named as the one that leaves. So no saddle need be crossed between them.", "centre": "Si2", "centre's_charge": 1.72, "centre's_neighbours": [{"atoms": "Si2–N5", "group": "NH₂, which leaves", "length_ang": 1.813, "bond_order": 0.66, "charge": -1.01, "hydrogen_bonds_accepted": 1}, {"atoms": "Si2–N1", "group": "NH₃", "length_ang": 2.054, "bond_order": 0.39, "charge": -0.77, "hydrogen_bonds_accepted": 0, "angle_from_the_leaving_atom": 175}, {"atoms": "Si2–N3", "group": "NH₂", "length_ang": 1.724, "bond_order": 0.83, "charge": -1.04, "hydrogen_bonds_accepted": 0, "angle_from_the_leaving_atom": 98}, {"atoms": "Si2–N4", "group": "NH₂", "length_ang": 1.781, "bond_order": 0.68, "charge": -0.97, "hydrogen_bonds_accepted": 1, "angle_from_the_leaving_atom": 94}, {"atoms": "Si2–O13", "group": "OH", "length_ang": 1.716, "bond_order": 0.63, "charge": -0.88, "hydrogen_bonds_accepted": 1, "angle_from_the_leaving_atom": 93}]}, {"point": "intermediate 9", "what": "an adduct", "molecules": "SiH₁₀N₄O + H₂PO₄⁻ + 3 H₂O", "free_energy_at_25_C_kJ_per_mol": {"ωB97M-V": -13.7, "PBE0-D3(BJ)": -25.7, "r²SCAN-D4": -25.6, "LC-ωPBE-D3(BJ)": -25.2, "ωB97M-V in C-PCM": -2.0}, "energy_without_thermal_terms_by_ωB97M-V_kJ_per_mol": -77.4, "note": "It's the same molecule as intermediate 8, but for its conformer and any protons away from the centre, with a like group named as the one that leaves. So no saddle need be crossed between them.", "centre": "Si2", "centre's_charge": 1.74, "centre's_neighbours": [{"atoms": "Si2–N5", "group": "NH₃, which leaves", "length_ang": 2.057, "bond_order": 0.39, "charge": -0.78, "hydrogen_bonds_accepted": 0}, {"atoms": "Si2–N1", "group": "NH₂", "length_ang": 1.772, "bond_order": 0.71, "charge": -0.98, "hydrogen_bonds_accepted": 1, "angle_from_the_leaving_atom": 85}, {"atoms": "Si2–N3", "group": "NH₂", "length_ang": 1.774, "bond_order": 0.71, "charge": -0.98, "hydrogen_bonds_accepted": 1, "angle_from_the_leaving_atom": 85}, {"atoms": "Si2–N4", "group": "NH₂", "length_ang": 1.754, "bond_order": 0.74, "charge": -1.0, "hydrogen_bonds_accepted": 1, "angle_from_the_leaving_atom": 87}, {"atoms": "Si2–O14", "group": "OH", "length_ang": 1.737, "bond_order": 0.61, "charge": -0.96, "hydrogen_bonds_accepted": 0, "angle_from_the_leaving_atom": 176}]}, {"point": "saddle 9", "what": "Between the two ends of its descents, H25 moves from O9 to N3.", "unstable_mode_per_cm": "653i", "that_mode_mostly_changes": ["N3–H25", "O9–H25"], "free_energy_at_25_C_kJ_per_mol": {"ωB97M-V": -14.0, "PBE0-D3(BJ)": -27.7, "r²SCAN-D4": -31.3, "LC-ωPBE-D3(BJ)": -25.2, "ωB97M-V in C-PCM": -4.4}, "energy_without_thermal_terms_by_ωB97M-V_kJ_per_mol": -75.5, "note": "By ωB97M-V, with the thermal terms, it lies under a neighbouring minimum, and so is no barrier from that side.", "centre": "Si2", "centre's_charge": 1.74, "centre's_neighbours": [{"atoms": "Si2–N5", "group": "NH₃, which leaves", "length_ang": 2.049, "bond_order": 0.39, "charge": -0.78, "hydrogen_bonds_accepted": 0}, {"atoms": "Si2–N1", "group": "NH₂", "length_ang": 1.77, "bond_order": 0.71, "charge": -0.99, "hydrogen_bonds_accepted": 1, "angle_from_the_leaving_atom": 86}, {"atoms": "Si2–N3", "group": "NH₂", "length_ang": 1.81, "bond_order": 0.63, "charge": -0.92, "hydrogen_bonds_accepted": 1, "angle_from_the_leaving_atom": 85}, {"atoms": "Si2–N4", "group": "NH₂", "length_ang": 1.721, "bond_order": 0.83, "charge": -1.04, "hydrogen_bonds_accepted": 0, "angle_from_the_leaving_atom": 88}, {"atoms": "Si2–O14", "group": "OH", "length_ang": 1.737, "bond_order": 0.6, "charge": -0.96, "hydrogen_bonds_accepted": 0, "angle_from_the_leaving_atom": 176}], "other_changing_bonds": [{"atoms": "N3–H25", "length_ang": 1.38, "bond_order": 0.35}, {"atoms": "O9–H25", "length_ang": 1.147, "bond_order": 0.49}]}, "intermediate 7", "saddle 7", "the products' complex"], "barrier_at_25_C_kJ_per_mol": {"ωB97M-V": 33.5, "PBE0-D3(BJ)": 34.0, "r²SCAN-D4": 33.0, "LC-ωPBE-D3(BJ)": 40.4, "ωB97M-V in C-PCM": 45.0}}, "other_minima": [{"point": "intermediate 10", "what": "an adduct", "molecules": "SiH₁₀PN₄O₄⁻ + 4 H₂O", "free_energy_at_25_C_kJ_per_mol": {"ωB97M-V": -47.4, "PBE0-D3(BJ)": -56.4, "r²SCAN-D4": -58.2, "LC-ωPBE-D3(BJ)": -58.7, "ωB97M-V in C-PCM": -28.8}, "energy_without_thermal_terms_by_ωB97M-V_kJ_per_mol": -123.2, "note": "It's the same molecule as intermediate 2, but for its conformer and any protons away from the centre, with a like group named as the one that leaves. So no saddle need be crossed between them.", "centre": "Si2", "centre's_charge": 1.74, "centre's_neighbours": [{"atoms": "Si2–N5", "group": "NH₂, which leaves", "length_ang": 1.746, "bond_order": 0.76, "charge": -1.01, "hydrogen_bonds_accepted": 1}, {"atoms": "Si2–N1", "group": "NH₃", "length_ang": 1.977, "bond_order": 0.44, "charge": -0.77, "hydrogen_bonds_accepted": 0, "angle_from_the_leaving_atom": 89}, {"atoms": "Si2–N3", "group": "NH₂", "length_ang": 1.716, "bond_order": 0.83, "charge": -1.04, "hydrogen_bonds_accepted": 0, "angle_from_the_leaving_atom": 125}, {"atoms": "Si2–N4", "group": "NH₃", "length_ang": 1.945, "bond_order": 0.47, "charge": -0.77, "hydrogen_bonds_accepted": 0, "angle_from_the_leaving_atom": 91}, {"atoms": "Si2–O7", "group": "O(P)", "length_ang": 1.661, "bond_order": 0.66, "charge": -1.01, "hydrogen_bonds_accepted": 0, "angle_from_the_leaving_atom": 118}]}], "net_reaction": {"about": "That bond's reaction with the neutral reagent, between separate molecules in the continuum with no explicit water, each at 1 mol/L but for water, which is pure. Against eight measured equilibria, ωB97M-V's net reactions are 28 kJ/mol (109%) too favourable for the four in which HF replaces a borate's OH, and 6 (47%) off on average for the rest.", "smiles": "N[Si](N)(N)N + O >> N + N[Si](N)(N)O", "free_energy_at_25_C_kJ_per_mol": {"ωB97M-V": -51.2, "PBE0-D3(BJ)": -48.8, "r²SCAN-D4": -53.6, "LC-ωPBE-D3(BJ)": -48.7, "CCSD(T)": -50.5, "ωB97M-V in C-PCM": -54.9}, "energy_without_thermal_terms_by_ωB97M-V_kJ_per_mol": -41.9}, "other_saddles_or_held_points": {"about": "These are the structures' own B3LYP-D4 energies, with no thermal terms, above the reactants' complex. None is on the paths above.", "list": [{"between": ["intermediate 7", "an adduct"], "is_a_saddle": true, "energy_kJ_per_mol": -30.9, "changing_bonds_ang": ["N–H 1.21", "O–H 1.31"]}, {"between": ["intermediate 6", "an adduct"], "is_a_saddle": true, "energy_kJ_per_mol": 2.9, "changing_bonds_ang": ["N–H 2.10"]}, {"between": ["intermediate 6", "an adduct"], "is_a_saddle": true, "energy_kJ_per_mol": 9.4, "changing_bonds_ang": ["Si–O 2.80"]}, {"between": ["intermediate 4", "intermediate 10"], "is_a_saddle": true, "energy_kJ_per_mol": 17.8, "changing_bonds_ang": ["Si–O 2.42"]}, {"between": ["intermediate 3", "an adduct"], "is_a_saddle": true, "energy_kJ_per_mol": 21.1, "changing_bonds_ang": ["Si–O 1.92", "O–H 1.14", "O–H 1.29"]}, {"between": ["intermediate 9", "an adduct"], "is_a_saddle": true, "energy_kJ_per_mol": 22.2, "changing_bonds_ang": ["O–H 1.25", "O–H 1.18"]}, {"between": ["intermediate 5", "an adduct"], "is_a_saddle": true, "energy_kJ_per_mol": 23.2, "changing_bonds_ang": ["N–H 3.76"]}, {"between": ["the reactants' complex", "an adduct"], "is_a_saddle": true, "energy_kJ_per_mol": 29.2, "changing_bonds_ang": ["Si–O 2.27"]}]}, "starts_in_the_search": 8599, "series": ["Si–NH₂, with NH₂ or OH on the centre, in which what changes is the number of OH groups on the centre", "Si–NH₂, with NH₂ or F on the centre, in which what changes is the number of F groups on the centre", "Si–NH₂, with NH₂ or NHSiH₃ on the centre, in which what changes is the number of NHSiH₃ groups on the centre", "Si(NH₂)₃ bound to N, in which what changes is the group that leaves", "Si(NH₂)₃–NH₂ with each etchant"], "structures_ang": {"the separate cluster": ["N -1.198 -1.166 0.421", "Si 0.000 -0.001 -0.001", "N 0.064 1.573 0.702", "N -0.334 0.322 -1.661", "N 1.466 -0.730 0.536", "H -1.166 -1.616 1.333", "H -2.162 -1.032 0.125", "H -0.646 2.262 0.464", "H 0.356 1.682 1.670", "H -0.529 -0.448 -2.296", "H 0.169 1.063 -2.143", "H 2.333 -0.197 0.517", "H 1.647 -1.711 0.332"], "the reactants' complex": ["N 0.843 -0.217 -1.050", "Si -0.129 0.892 -2.122", "N -1.197 1.597 -0.971", "N 1.085 1.749 -2.946", "N -1.091 0.096 -3.257", "O -0.295 2.088 1.872", "O -1.010 -0.425 2.325", "P -1.780 -1.284 1.308", "O -0.818 -1.912 0.280", "O -2.734 -0.268 0.461", "O -2.725 -2.277 1.943", "O 1.594 -1.072 2.713", "O 1.381 -3.248 0.944", "O 2.171 1.104 1.095", "H 1.390 0.294 -0.314", "H 1.518 -0.774 -1.584", "H -0.796 2.002 -0.119", "H -1.892 2.243 -1.347", "H 0.842 2.376 -3.710", "H 1.923 2.070 -2.464", "H -0.719 -0.266 -4.131", "H -1.989 -0.316 -3.016", "H -0.418 2.598 2.686", "H -0.617 1.160 2.075", "H 0.210 -0.896 -0.529", "H -2.210 0.387 -0.080", "H 1.677 -1.888 2.172", "H 0.628 -0.846 2.622", "H 0.511 -2.813 0.711", "H 1.143 -4.081 1.377", "H 2.125 0.310 1.682", "H 1.378 1.617 1.375"], "saddle 1": ["N 1.626 -0.488 0.905", "Si 0.597 -1.712 0.249", "N 0.519 -2.432 -1.291", "N 1.151 -3.074 1.191", "N -1.119 -1.520 0.958", "O -2.378 1.226 2.670", "O -0.255 2.429 -0.031", "P -1.052 1.263 -0.834", "O -2.250 0.841 0.023", "O -0.089 0.074 -1.000", "O -1.425 1.904 -2.156", "O 0.375 1.517 2.464", "O 0.522 2.834 -3.724", "O 1.971 0.606 -2.720", "H 1.839 0.304 0.304", "H 2.479 -0.830 1.348", "H 1.024 -3.295 -1.469", "H 0.302 -1.908 -2.130", "H 1.367 -2.930 2.176", "H 0.673 -3.967 1.085", "H -1.081 -1.444 1.980", "H -1.674 -2.359 0.755", "H -2.388 1.107 1.680", "H -2.759 0.410 3.025", "H -1.656 -0.691 0.608", "H 0.009 2.158 0.889", "H -0.560 1.296 2.679", "H 0.770 0.697 2.072", "H 0.813 3.677 -3.345", "H -0.220 2.525 -3.129", "H 1.253 0.368 -2.081", "H 1.615 1.412 -3.150"], "intermediate 1": ["N -1.020 -0.569 -0.260", "Si 0.507 -1.157 0.381", "N 0.641 -1.208 2.121", "N 1.657 -1.874 -0.729", "N -0.395 -3.006 0.508", "O -1.161 3.027 1.281", "O 2.993 1.671 -1.044", "P 1.557 1.639 -0.609", "O 1.279 0.425 0.344", "O 0.526 1.663 -1.731", "O 1.330 2.918 0.339", "O -1.842 2.871 -1.401", "O 0.813 -0.685 -3.228", "O -1.827 0.482 2.180", "H -0.918 0.241 -0.870", "H -1.652 -1.232 -0.705", "H 1.343 -0.603 2.540", "H 0.599 -2.090 2.626", "H 2.579 -1.440 -0.754", "H 1.765 -2.885 -0.773", "H 0.215 -3.714 0.927", "H -1.244 -2.977 1.081", "H -1.384 2.150 1.678", "H 0.411 2.960 0.740", "H -1.743 0.133 1.246", "H -0.974 2.409 -1.565", "H -2.521 2.211 -1.603", "H -1.561 2.999 0.380", "H 1.092 -1.220 -2.445", "H 0.667 0.201 -2.825", "H -1.056 0.028 2.581", "H -0.674 -3.369 -0.408"], "saddle 2": ["N -0.519 0.624 -2.872", "Si 0.122 0.173 -1.341", "N 1.809 -0.184 -1.019", "N 0.283 1.917 -0.711", "N -0.064 -1.755 -1.922", "O 2.216 -1.581 1.395", "O -1.027 -0.207 -0.159", "P -1.386 -0.579 1.338", "O -1.636 -2.064 1.439", "O -0.087 -0.239 2.190", "O -2.535 0.309 1.763", "O -2.036 2.877 2.425", "O 0.692 2.072 1.770", "O 0.420 -3.551 0.460", "H -0.659 1.594 -3.138", "H -0.796 -0.019 -3.607", "H 2.272 -0.866 -1.618", "H 2.429 0.617 -0.906", "H 0.978 2.464 -1.226", "H -0.599 2.426 -0.815", "H -1.034 -1.965 -2.171", "H 0.183 -2.411 -1.162", "H -0.089 2.575 2.071", "H 2.141 -1.091 0.532", "H 0.272 0.773 2.057", "H 0.540 2.017 0.580", "H -2.409 3.425 1.718", "H -2.240 1.940 2.156", "H 0.507 -2.005 -2.734", "H 1.458 -1.199 1.887", "H -0.370 -3.080 0.832", "H 1.167 -3.005 0.791"], "intermediate 2": ["N 1.037 0.135 1.755", "Si 0.840 -0.796 0.291", "N 1.493 -2.359 0.020", "N 2.492 0.021 -0.424", "N -0.811 -1.578 0.959", "O -2.727 0.528 1.707", "O 0.022 -0.094 -0.973", "P -1.066 0.923 -1.582", "O -1.687 1.696 -0.408", "O -2.090 0.046 -2.300", "O -0.288 1.842 -2.519", "O 1.786 2.846 -1.062", "O 0.143 2.799 1.232", "O -2.296 -2.458 -1.437", "H 0.506 -0.146 2.577", "H 1.985 0.367 2.048", "H 2.413 -2.534 -0.372", "H 1.004 -3.223 0.235", "H 2.716 -0.364 -1.346", "H 3.326 -0.107 0.157", "H -0.670 -2.260 1.711", "H -1.309 -2.059 0.189", "H -3.620 0.225 1.485", "H -2.389 0.977 0.875", "H -2.215 -1.523 -1.790", "H 0.489 1.915 1.512", "H 1.065 2.518 -1.663", "H 1.312 2.968 -0.209", "H -1.476 -0.869 1.318", "H -0.588 2.523 0.618", "H -1.758 -2.998 -2.035", "H 2.361 1.038 -0.570"], "saddle 3": ["N 2.767 -0.375 -1.176", "Si 0.848 -0.742 -1.291", "N 0.777 -0.942 -3.034", "N 1.187 -2.431 -0.842", "N -1.071 -0.946 -0.887", "O -2.582 0.909 1.830", "O 0.630 0.975 -1.356", "P -0.064 2.182 -0.563", "O 0.149 3.430 -1.394", "O 0.641 2.240 0.811", "O -1.551 1.808 -0.403", "O -0.711 2.617 3.108", "O 1.036 -0.343 0.926", "O -1.160 -1.364 2.227", "H 3.076 -0.168 -0.222", "H 3.006 0.435 -1.754", "H 0.627 -1.882 -3.393", "H 0.238 -0.270 -3.575", "H 0.373 -3.034 -0.720", "H 1.780 -2.572 -0.026", "H -1.539 -1.451 -1.643", "H -1.514 -0.013 -0.798", "H -3.543 0.888 1.721", "H -2.206 1.264 0.961", "H 0.932 0.647 1.055", "H 3.322 -1.166 -1.514", "H -1.505 2.084 2.908", "H -0.190 2.532 2.265", "H -1.266 -1.453 -0.019", "H 0.316 -0.755 1.460", "H -1.060 -1.543 3.173", "H -1.744 -0.562 2.166"], "intermediate 3": ["N 2.318 -0.048 -0.808", "Si 0.353 -0.275 -0.770", "N 0.497 -2.026 -0.293", "N 0.201 -0.660 -2.499", "N -1.599 -0.262 -0.435", "O -1.442 -0.536 2.720", "O 0.247 1.453 -1.078", "P -0.212 2.740 -0.240", "O 0.158 3.964 -1.051", "O 0.546 2.643 1.107", "O -1.730 2.596 -0.012", "O -2.622 1.856 2.347", "O 0.579 0.134 1.119", "O 2.921 -3.073 -0.899", "H 2.802 -0.942 -0.953", "H 2.698 0.361 0.050", "H 0.351 -2.221 0.697", "H -0.173 -2.609 -0.799", "H 0.678 -1.500 -2.823", "H 0.403 0.097 -3.148", "H -1.902 -0.815 0.370", "H -2.068 -0.642 -1.260", "H -1.926 0.333 2.657", "H -1.201 -0.634 3.653", "H 0.627 1.164 1.259", "H 2.584 0.574 -1.575", "H -2.282 2.158 1.446", "H -3.586 1.814 2.255", "H -1.933 0.707 -0.297", "H -0.128 -0.192 1.744", "H 2.858 -3.422 -1.801", "H 1.984 -2.736 -0.682"], "intermediate 4": ["N 2.048 -0.378 -0.274", "Si 0.324 -0.602 -0.754", "N -1.614 -0.859 -1.230", "N 0.350 0.658 -2.259", "N 0.670 -2.018 -1.793", "O 1.262 0.867 3.665", "O -0.139 0.756 0.254", "P -1.311 1.118 1.277", "O -1.752 -0.222 1.908", "O -0.706 2.068 2.308", "O -2.446 1.749 0.465", "O -1.940 2.505 -2.018", "O 2.147 -1.405 2.244", "O -0.126 -1.755 0.783", "H 2.276 -1.012 1.322", "H 2.300 0.594 -0.098", "H -2.019 -1.673 -0.760", "H -2.199 -0.055 -0.975", "H 0.335 0.167 -3.156", "H 1.214 1.208 -2.243", "H 1.843 -0.640 2.784", "H -0.054 -2.734 -1.851", "H 0.514 1.320 3.173", "H 0.887 0.633 4.526", "H 0.660 -1.816 1.386", "H 2.733 -0.756 -0.929", "H -2.125 2.268 -1.060", "H -1.663 3.433 -2.000", "H 1.535 -2.504 -1.559", "H -1.741 -1.015 -2.234", "H -0.833 -1.239 1.345", "H -0.430 1.339 -2.246"], "saddle 4": ["N 2.230 -0.408 0.147", "Si 0.523 -0.724 -0.379", "N -1.361 -1.059 -0.954", "N 0.505 0.699 -1.774", "N 1.029 -1.975 -1.568", "O -1.922 2.450 -1.182", "O -0.058 0.580 0.692", "P -1.263 0.711 1.711", "O -1.264 -0.655 2.480", "O -0.990 1.886 2.629", "O -2.548 0.861 0.889", "O -0.856 4.089 0.942", "O 2.708 -2.286 2.010", "O 0.123 -1.941 0.989", "H 2.658 -1.553 1.299", "H 2.367 0.509 0.570", "H -1.651 -2.005 -0.695", "H -2.025 -0.409 -0.501", "H 0.564 0.303 -2.715", "H 1.316 1.311 -1.662", "H 3.210 -3.006 1.600", "H 0.364 -2.726 -1.748", "H -2.711 2.715 -1.675", "H -2.249 1.863 -0.443", "H 0.941 -2.260 1.428", "H 2.919 -0.496 -0.602", "H -0.887 3.353 1.602", "H -1.213 3.673 0.131", "H 1.915 -2.425 -1.341", "H -1.492 -0.983 -1.966", "H -0.557 -1.403 1.809", "H -0.326 1.308 -1.725"], "intermediate 5": ["N -1.387 0.545 0.593", "Si -0.445 -0.567 -0.776", "N -0.072 -1.782 0.548", "N -2.300 -1.448 -1.043", "N -0.958 0.688 -2.025", "O 1.397 -0.461 3.571", "O 1.073 0.327 -0.521", "P 1.842 1.264 0.456", "O 2.002 2.648 -0.352", "O 3.236 0.741 0.701", "O 1.009 1.521 1.705", "O -0.367 3.193 -1.381", "O 2.536 -1.948 1.354", "O 0.214 -1.620 -2.001", "H -1.940 1.299 0.179", "H -2.011 0.017 1.208", "H -0.472 -1.588 1.467", "H -0.372 -2.729 0.314", "H -3.093 -0.799 -1.071", "H -2.517 -2.142 -0.322", "H 1.223 0.293 2.955", "H -1.929 0.631 -2.335", "H -0.666 0.992 1.190", "H 1.828 -1.112 2.979", "H 2.919 -1.081 1.098", "H -0.643 2.215 -1.616", "H 1.117 2.943 -0.735", "H -0.977 3.473 -0.682", "H -0.402 0.575 -2.874", "H 1.588 -1.906 0.994", "H 0.867 -2.235 -1.641", "H -2.299 -1.947 -1.936"], "saddle 5": ["N -1.384 0.553 0.609", "Si -0.442 -0.560 -0.747", "N -0.078 -1.785 0.560", "N -2.290 -1.413 -1.054", "N -0.950 0.726 -2.012", "O 1.411 -0.487 3.582", "O 1.065 0.332 -0.496", "P 1.828 1.283 0.481", "O 1.944 2.665 -0.316", "O 3.227 0.767 0.717", "O 0.998 1.503 1.741", "O -0.305 3.100 -1.443", "O 2.551 -1.937 1.337", "O 0.200 -1.585 -1.997", "H -1.927 1.322 0.210", "H -2.019 0.022 1.209", "H -0.467 -1.596 1.484", "H -0.379 -2.731 0.320", "H -3.087 -0.770 -1.017", "H -2.489 -2.158 -0.381", "H 1.229 0.271 2.972", "H -1.940 0.726 -2.266", "H -0.661 0.982 1.221", "H 1.846 -1.130 2.984", "H 2.921 -1.061 1.090", "H -0.632 1.991 -1.690", "H 1.040 2.909 -0.760", "H -0.941 3.435 -0.795", "H -0.452 0.548 -2.887", "H 1.602 -1.902 0.988", "H 0.891 -2.174 -1.666", "H -2.309 -1.847 -1.981"], "intermediate 6": ["N 1.481 0.687 -1.590", "Si 0.579 0.807 0.162", "N -0.286 2.342 -0.303", "N -0.948 -0.181 -0.623", "N -0.390 0.672 1.864", "O -0.211 -1.769 -3.258", "O 1.355 -0.712 0.587", "P 1.376 -2.219 0.036", "O 1.729 -2.133 -1.462", "O 2.412 -2.966 0.855", "O -0.055 -2.769 0.216", "O -1.385 -2.091 2.383", "O 1.866 1.719 0.875", "O -2.351 3.005 1.324", "H 1.759 -0.295 -1.772", "H 0.928 1.013 -2.386", "H -0.708 2.323 -1.233", "H 0.345 3.145 -0.300", "H -1.848 0.239 -0.373", "H -0.927 -0.246 -1.647", "H -0.747 -0.275 2.076", "H 0.249 0.914 2.626", "H 0.492 -1.959 -2.573", "H -0.882 -2.453 -3.121", "H -0.847 -2.407 1.595", "H 2.329 1.258 -1.569", "H -0.947 -1.163 -0.295", "H -0.958 -2.484 3.157", "H -1.180 1.325 1.930", "H 2.532 1.148 1.280", "H -3.160 2.729 0.869", "H -1.599 2.794 0.671"], "saddle 6": ["N 0.785 1.381 -1.759", "Si -0.264 1.605 -0.129", "N -0.937 3.182 -0.429", "N -1.506 0.519 -0.855", "N -1.073 1.191 1.623", "O 1.003 -3.565 2.824", "O 0.929 -0.426 0.469", "P 0.840 -1.714 -0.374", "O 1.369 -1.452 -1.788", "O 1.462 -2.929 0.290", "O -0.748 -2.015 -0.495", "O 1.312 -0.760 3.138", "O 1.135 2.153 0.689", "O -0.324 -1.338 -3.867", "H 1.603 1.994 -1.739", "H 1.122 0.406 -1.879", "H -0.601 3.976 0.111", "H -1.933 3.273 -0.610", "H -2.440 0.653 -0.465", "H -1.605 0.619 -1.866", "H -0.773 0.268 1.949", "H -0.763 1.868 2.324", "H 0.079 -3.845 2.899", "H 1.132 -3.353 1.853", "H 1.196 -1.731 3.214", "H 0.255 1.624 -2.601", "H -1.182 -1.099 -0.648", "H 1.210 -0.609 2.164", "H -2.097 1.201 1.629", "H 1.715 1.407 0.899", "H 0.280 -1.395 -3.076", "H -1.182 -1.087 -3.495"], "intermediate 7": ["N 0.691 1.537 -1.642", "Si -0.553 1.917 -0.170", "N -0.695 3.544 -0.692", "N -1.567 0.586 -0.686", "N -1.840 2.308 1.304", "O 1.557 -4.351 2.349", "O 1.794 -0.796 0.749", "P 1.144 -1.783 -0.235", "O 1.258 -1.263 -1.671", "O 1.622 -3.214 -0.055", "O -0.444 -1.827 0.126", "O 1.822 -1.691 3.323", "O 0.582 1.541 0.982", "O -0.830 -1.126 -3.351", "H 1.550 2.085 -1.547", "H 0.974 0.533 -1.675", "H -1.278 4.243 -0.242", "H -0.193 3.929 -1.487", "H -2.543 0.580 -0.390", "H -1.528 0.306 -1.667", "H -2.016 1.472 1.870", "H -1.459 3.009 1.948", "H 0.668 -4.716 2.467", "H 1.552 -3.943 1.434", "H 1.718 -2.651 3.152", "H 0.304 1.759 -2.565", "H -0.895 -0.957 -0.093", "H 1.813 -1.310 2.407", "H -2.753 2.655 0.993", "H 1.079 0.676 0.879", "H -0.075 -1.234 -2.710", "H -1.459 -1.819 -3.104"], "saddle 7": ["N 0.634 1.568 -2.591", "Si -0.012 2.041 -0.934", "N -0.254 3.715 -1.057", "N -1.316 0.909 -0.826", "N -1.135 2.422 1.915", "O 1.096 -4.459 1.449", "O 1.664 -0.807 0.360", "P 1.218 -1.645 -0.853", "O 1.564 -0.949 -2.167", "O 1.665 -3.092 -0.773", "O -0.417 -1.709 -0.777", "O 0.004 -0.680 2.544", "O 1.195 1.708 0.088", "O -1.305 -3.030 1.535", "H 1.017 0.571 -2.515", "H -0.067 1.575 -3.342", "H -0.649 4.099 -1.915", "H -0.614 4.214 -0.246", "H -1.866 1.027 0.026", "H -1.958 0.911 -1.623", "H -0.840 1.498 2.247", "H -0.423 3.083 2.232", "H 1.017 -5.389 1.188", "H 1.337 -3.972 0.608", "H -0.557 -1.465 2.381", "H 1.405 2.171 -2.901", "H -0.802 -0.781 -0.785", "H 0.629 -0.706 1.778", "H -1.993 2.657 2.419", "H 1.412 0.723 0.234", "H -1.121 -2.577 0.682", "H -0.530 -3.631 1.622"], "the products' complex": ["N 2.923 1.116 -0.065", "Si 1.614 -0.406 -0.142", "N 2.925 -1.470 -0.384", "N 0.366 -1.922 -0.197", "N -2.134 0.010 2.673", "O -0.374 2.299 1.347", "O -2.304 -0.778 0.121", "P -2.678 0.440 -0.897", "O -2.851 -0.241 -2.250", "O -3.923 1.124 -0.362", "O -1.455 1.390 -0.892", "O 0.857 0.340 -1.415", "O -0.554 -1.094 -3.412", "O 1.065 -0.018 1.379", "H 2.430 1.997 0.104", "H 3.615 1.020 0.685", "H 2.823 -2.474 -0.501", "H -2.257 -0.483 1.102", "H -0.605 -1.574 -0.102", "H 0.517 -2.591 0.564", "H 0.631 0.866 1.467", "H -1.584 -0.620 3.261", "H -0.057 0.744 -1.230", "H -1.646 0.910 2.661", "H 0.096 -0.669 -2.816", "H 3.442 1.240 -0.940", "H 0.405 -2.451 -1.074", "H -0.842 2.022 0.503", "H -1.421 -0.809 -3.014", "H 3.897 -1.181 -0.443", "H 0.109 3.107 1.122", "H -3.028 0.155 3.148"], "saddle 8": ["N -1.178 1.257 -0.327", "Si 0.008 1.813 0.857", "N 1.752 1.078 0.892", "N 0.612 3.108 -0.235", "N -0.353 2.703 2.274", "O 1.630 1.635 -2.470", "O 0.211 -1.825 0.576", "P 0.612 -1.746 -0.939", "O 1.824 -0.838 -1.103", "O 0.748 -3.127 -1.532", "O -0.635 -1.045 -1.680", "O -1.318 -4.829 -1.462", "O -1.891 -3.604 1.024", "O -0.350 0.182 1.810", "H -1.447 1.947 -1.028", "H -2.027 0.843 0.059", "H 1.964 0.632 1.789", "H 2.471 1.786 0.723", "H 1.362 3.694 0.135", "H -0.107 3.742 -0.587", "H -0.707 2.300 3.136", "H -0.366 3.718 2.275", "H 1.277 2.194 -1.725", "H 1.684 0.732 -2.086", "H 1.878 0.342 0.148", "H -0.829 -0.146 -1.252", "H -0.556 -4.188 -1.538", "H -1.930 -4.576 -2.169", "H -1.826 -4.110 0.186", "H -1.162 -2.948 0.933", "H -0.088 -0.817 1.198", "H -1.266 0.096 2.117"], "intermediate 8": ["N 0.558 1.720 -2.122", "Si -0.310 1.969 -0.278", "N -0.421 3.644 -0.669", "N -1.493 0.757 -0.827", "N -0.995 2.048 1.399", "O 1.338 -4.362 1.265", "O 1.860 -1.210 -0.199", "P 0.917 -1.901 -1.304", "O 1.051 -1.163 -2.609", "O 1.236 -3.369 -1.267", "O -0.573 -1.710 -0.746", "O -0.364 -0.102 3.084", "O 1.190 1.332 0.259", "O -0.810 -2.630 1.863", "H 0.771 0.731 -2.338", "H -0.028 2.068 -2.886", "H -0.136 4.079 -1.541", "H -0.846 4.308 -0.029", "H -2.335 0.706 -0.252", "H -1.795 0.836 -1.799", "H -0.639 0.600 2.427", "H -0.567 2.769 1.984", "H 1.074 -5.294 1.232", "H 1.321 -4.056 0.319", "H -0.500 -0.967 2.641", "H 1.443 2.231 -2.179", "H -0.929 -0.726 -0.782", "H 1.226 1.270 1.226", "H -2.000 2.229 1.429", "H 1.661 -0.239 -0.067", "H -0.842 -2.297 0.939", "H -0.065 -3.271 1.826"], "intermediate 9": ["N -1.535 1.174 -0.602", "Si 0.171 1.544 -0.907", "N 1.346 1.174 0.369", "N 0.682 1.904 -2.546", "N 0.336 -0.445 -1.405", "O 1.534 -3.598 1.377", "O -0.480 -1.865 0.994", "P -0.895 -1.000 2.170", "O 0.314 -0.021 2.538", "O -2.085 -0.043 1.709", "O -1.316 -1.704 3.428", "O -1.630 1.772 -4.170", "O 0.350 -3.859 3.967", "O -0.076 3.192 -0.416", "H -1.973 0.511 -1.242", "H -2.121 2.009 -0.578", "H 2.080 0.503 0.140", "H 1.796 1.998 0.769", "H 1.005 2.855 -2.717", "H 1.294 1.252 -3.035", "H -0.253 -0.701 -2.202", "H 0.050 -1.038 -0.605", "H 2.351 -3.080 1.431", "H 0.818 -2.928 1.201", "H 0.705 0.453 1.713", "H -1.874 0.448 0.823", "H 0.727 3.729 -0.373", "H -0.827 1.821 -3.581", "H -2.369 1.639 -3.558", "H -0.270 -3.103 3.838", "H 0.854 -3.873 3.126", "H 1.290 -0.719 -1.656"], "saddle 9": ["N -1.714 1.873 -0.940", "Si 0.010 2.107 -1.266", "N 1.132 1.367 -0.053", "N 0.660 2.663 -2.759", "N -0.044 0.230 -2.086", "O 0.519 -3.722 -0.044", "O -0.984 -1.509 0.026", "P -1.237 -0.816 1.356", "O 0.054 -0.006 1.774", "O -2.376 0.290 1.136", "O -1.675 -1.699 2.496", "O 1.972 -1.675 2.975", "O 0.086 -3.808 2.745", "O -0.023 3.654 -0.477", "H -2.244 1.381 -1.660", "H -2.201 2.747 -0.744", "H 1.820 0.724 -0.452", "H 1.662 2.075 0.458", "H 0.800 3.653 -2.939", "H 0.828 2.093 -3.582", "H -0.672 0.178 -2.892", "H -0.377 -0.467 -1.392", "H 1.434 -3.445 -0.197", "H -0.010 -2.876 -0.046", "H 0.523 0.621 0.936", "H -2.134 0.921 0.364", "H 0.839 4.084 -0.385", "H 1.361 -1.025 2.562", "H 1.433 -2.495 2.985", "H -0.600 -3.096 2.728", "H 0.287 -3.935 1.790", "H 0.872 -0.088 -2.417"], "intermediate 10": ["N -1.316 -1.976 -0.904", "Si -1.008 -0.037 -0.672", "N -1.824 0.272 -2.149", "N -0.658 1.862 -0.439", "N -1.776 -0.124 0.894", "O 0.122 -1.150 2.764", "O 0.620 -0.348 -0.761", "P 2.104 -0.408 -0.141", "O 2.521 -1.874 -0.209", "O 2.950 0.504 -1.025", "O 2.022 0.096 1.308", "O 1.590 2.428 -2.258", "O 0.825 2.323 2.060", "O 0.550 -3.314 0.994", "H -2.296 -2.269 -0.844", "H -0.971 -2.291 -1.815", "H -1.924 1.196 -2.557", "H -2.207 -0.450 -2.752", "H -1.494 2.448 -0.512", "H 0.021 2.187 -1.150", "H -2.498 -0.830 1.031", "H -2.093 0.745 1.320", "H 0.350 -2.689 1.727", "H 0.912 -0.729 2.332", "H 1.311 1.489 1.788", "H -0.781 -2.515 -0.199", "H 2.047 3.260 -2.070", "H 2.131 1.723 -1.792", "H -0.608 -0.799 2.195", "H 0.295 2.061 2.827", "H 1.305 -2.863 0.529", "H -0.223 2.072 0.477"]}, "run_times": ["search by a learned potential (OrbMol-v2) plus a model of solvation (32 atoms): 1,218 s on 32 vCPUs (Intel Xeon).", "convergence of saddles, with the descents to their ends, by B3LYP-D4 in C-PCM water, in PySCF, 18 runs (32 atoms): 280 to 1,596 s each on 16 vCPUs (AMD EPYC, Intel Xeon).", "relaxation of the lowest candidates by B3LYP-D4 in C-PCM water, in PySCF, 16 runs (32 atoms): 57 to 770 s each on 16 vCPUs (AMD EPYC, Intel Xeon).", "vibrations by B3LYP-D4 in C-PCM water, in PySCF, 21 runs (32 atoms): 745 to 1,310 s each on 32 vCPUs (AMD EPYC, Intel Xeon).", "def2-TZVPD single points in PySCF, in four functionals in SMD water, and in ωB97M-V also in C-PCM and a vacuum, 24 runs (32 atoms): 684 to 1,275 s each on 8 vCPUs (AMD EPYC, Intel Xeon).", "search by a learned potential (OrbMol-v2) plus a model of solvation, 3 runs (12 to 19 atoms): 99 to 856 s each on 16 vCPUs (AMD EPYC).", "relaxation of the lowest candidates by B3LYP-D4 in C-PCM water, in PySCF, 4 runs (3 to 13 atoms): 17 to 146 s each on 4 vCPUs (AMD EPYC, Intel Xeon).", "vibrations by B3LYP-D4 in C-PCM water, in PySCF, 4 runs (3 to 13 atoms): 7 to 191 s each on 4 vCPUs (AMD EPYC).", "relaxation of the lowest candidates by B3LYP-D4 in C-PCM water, in PySCF (19 atoms): 188 s on 8 vCPUs (AMD EPYC).", "vibrations by B3LYP-D4 in C-PCM water, in PySCF (19 atoms): 264 s on 16 vCPUs (AMD EPYC).", "search by a learned potential (OrbMol-v2) plus a model of solvation, 2 runs (3 to 4 atoms): 10 to 14 s each on 4 vCPUs (AMD EPYC).", "def2-TZVPD single points in PySCF, in four functionals in SMD water, and in ωB97M-V also in C-PCM and a vacuum, 5 runs (3 to 19 atoms): 14 to 377 s each on 4 vCPUs (AMD EPYC)."]}